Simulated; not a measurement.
{"material": "amorphous Y₂O₃ on monolayer WSe₂", "family": "amorphous insulators on monolayer channels", "design": {"channel": "WSe2", "host": "Y", "guest": null, "share": 0.2, "nitrogen": 0}, "what": "one periodic stack of partly crystallised Y₂O₃ and monolayer WSe₂, with two interfaces", "formula": "W12Y46H8O73Se24", "method": "A stack is periodic, with one perfect trigonal prismatic sheet of 12 formula units between the two faces of a film of the insulator. The film was melted and quenched alone by the learned potential PET-MAD, with every mass set to 25 u, and four hydrogens on each face, which extra anions balance (two H₂O in an oxide). Restraints kept it within 21 Å, the anions apart, and each hydrogen on an anion near its face. That potential, with D3's dispersion, laid the sheet on the film and set the stack's height. Then r²SCAN+rVV10 relaxed its atoms for up to about eight steps at Γ, and r²SCAN at one other k-point lined up the sheet and the film's middle by the potentials at their atoms. The insulator's edges are medians over 6 cells of the glass alone, which PET-MAD quenched and r²SCAN relaxed. They are from PBE0 with 1/ε∞ of exact exchange, in one snapshot of PET-MAD's zero-point and 300 K vibrations. The sheet is cut from the 2H crystal, as r²SCAN+rVV10 relaxes that. Its edges are the free sheet's in HSE06, each moved as spin–orbit coupling moves r²SCAN's. The code is our DFT code, but for the crystal, the spin–orbit shifts and the glass's ε∞, which are VASP's.", "check_against_measurements": {"summary": "This method failed its check, against 20 barriers for holes by photoemission on MoS₂ and WS₂ of one or more layers. A change of insulator was 1.31 eV off (root mean square), where 0.5 was allowed and predicting no change gives 1.28. The values were 1.0 eV off, and the worst, one each of TiO₂ and ZnO, 2.5 eV. Three changes of channel on silica were 0.95 eV off, against 0.57. Six conduction edges by internal photoemission were from 0.4 eV too low to 1.4 eV too high. These figures are from before hydrogen was tethered to the anions in the melt. The channel's gap, which the barrier for electrons subtracts, is unchecked, as are the density, the permittivity and the bonds.", "properties": {}}, "caveats": ["The barriers rest on the dipoles of the film's faces, which the potential and the assumed amount of hydrogen set, and the standard errors leave that out. The potential feels no long-range field, and nothing keeps a film unpolarised. So a stack's barriers are for the film's middle, between faces whose own can differ by 2 eV. An insulator that is grown on a sheet may meet it quite differently, and its screening of the sheet's gap isn't included.", "A stack has a gap if r²SCAN gives it over 0.3 eV at its one k-point. The others are averaged in, and the mean is unsound if they are the majority.", "By our own rule, a cell is partly crystallised if its cations' strongest Bragg peak is over half a perfect crystal's. Glassy ones have 0.15 to 0.4 of it, and some lie between.", "The hybrid's gaps of these glasses can miss those of real films by about 2 eV either way. Silica's is 9.9 eV against a measured 8.9 (Afanas'ev and Stesmans, 2000).", "The quick quench leaves defects in some films, such as molecules of water, or silicon with under four anions."], "this_stack": {"electron_barrier_ev": 2.001, "hole_barrier_ev": 1.7, "r2scan_gap_at_one_k_point_ev": 2.04}, "mean_of_all_stacks": {"electron_barrier_ev": 2.55, "hole_barrier_ev": 1.151, "percent_with_a_gap": 100.0}, "partly_crystallised": true, "strongest_bragg_peak_of_the_cations": 0.602, "closest_pair_across_without_hydrogen": {"atoms": "Se–O", "angstrom": 2.91}, "hydrogens_on_no_anion": 0, "quench_ps": 13.8, "structure_from_learned_potential": {"lattice_angstrom": [[11.424, 0.0, 0.0], [-5.712, 9.894, 0.0], [0.0, 0.0, 26.271]], "sites_fractional": [["W", 0.1595, 0.6664, 0.0655], ["Se", 0.8261, 0.3324, 0.0027], ["Se", 0.8259, 0.3328, 0.1295], ["W", 0.3275, 0.9998, 0.0652], ["Se", 0.9919, 0.6649, 0.002], ["Se", 0.9907, 0.6674, 0.1274], ["W", 0.1595, 0.1674, 0.0653], ["Se", 0.8258, 0.8343, 0.001], ["Se", 0.8269, 0.8356, 0.1275], ["W", 0.3248, 0.4987, 0.0656], ["Se", 0.993, 0.1682, 0.0024], ["Se", 0.9925, 0.1656, 0.129], ["W", 0.4925, 0.8338, 0.0651], ["Se", 0.1586, 0.4992, 0.0025], ["Se", 0.1594, 0.5004, 0.1294], ["W", 0.4915, 0.3317, 0.0661], ["Se", 0.1605, 0.0008, 0.0017], ["Se", 0.1594, 0.9987, 0.127], ["W", 0.6609, 0.6674, 0.065], ["Se", 0.3264, 0.3333, 0.0023], ["Se", 0.325, 0.3325, 0.1293], ["W", 0.8261, 0.0012, 0.065], ["Se", 0.4924, 0.6658, 0.0022], ["Se", 0.494, 0.6665, 0.127], ["W", 0.6591, 0.1662, 0.0661], ["Se", 0.3255, 0.8324, 0.0019], ["Se", 0.3263, 0.833, 0.1288], ["W", 0.8252, 0.4982, 0.0658], ["Se", 0.4936, 0.1669, 0.0023], ["Se", 0.4922, 0.1659, 0.1293], ["W", 0.9918, 0.8336, 0.0642], ["Se", 0.6587, 0.4982, 0.0029], ["Se", 0.6588, 0.4995, 0.1289], ["W", 0.9927, 0.3332, 0.0662], ["Se", 0.6589, 0.0005, 0.0019], ["Se", 0.6591, 0.9986, 0.1288], ["O", 0.214, 0.6514, 0.714], ["O", 0.7748, 0.6304, 0.6346], ["O", 0.2239, 0.719, 0.5628], ["Y", 0.3478, 0.8234, 0.2996], ["O", 0.1032, 0.3334, 0.4274], ["O", 0.4875, 0.4018, 0.5635], ["O", 0.5555, 0.9415, 0.4862], ["O", 0.945, 0.2901, 0.7192], ["Y", 0.3166, 0.1576, 0.2874], ["Y", 0.2496, 0.918, 0.6045], ["O", 0.9142, 0.6161, 0.7477], ["Y", 0.5733, 0.6074, 0.6175], ["O", 0.2533, 0.9331, 0.7841], ["O", 0.2688, 0.9579, 0.5181], ["O", 0.3835, 0.8545, 0.6429], ["Y", 0.7919, 0.7137, 0.3586], ["O", 0.1017, 0.6848, 0.2403], ["Y", 0.7966, 0.6069, 0.8204], ["O", 0.4648, 0.3661, 0.2628], ["O", 0.971, 0.1126, 0.6145], ["Y", 0.0003, 0.1633, 0.5286], ["O", 0.4898, 0.1169, 0.7047], ["Y", 0.5696, 0.2583, 0.6235], ["O", 0.7063, 0.4669, 0.8797], ["O", 0.1036, 0.1539, 0.8922], ["O", 0.538, 0.2277, 0.4848], ["Y", 0.6831, 0.5002, 0.2586], ["O", 0.8765, 0.6245, 0.5102], ["Y", 0.6862, 0.8368, 0.7414], ["O", 0.1063, 0.0618, 0.7697], ["O", 0.2155, 0.2807, 0.3059], ["O", 0.0314, 0.819, 0.5872], ["O", 0.5831, 0.6252, 0.505], ["O", 0.5996, 0.6216, 0.3169], ["O", 0.8303, 0.0956, 0.4686], ["Y", 0.2096, 0.5608, 0.3972], ["O", 0.0913, 0.0624, 0.3629], ["Y", 0.713, 0.1925, 0.5122], ["O", 0.84, 0.0651, 0.3667], ["O", 0.3479, 0.141, 0.6006], ["Y", 0.9167, 0.577, 0.432], ["O", 0.8735, 0.8774, 0.3058], ["Y", 0.0038, 0.4978, 0.7184], ["O", 0.6488, 0.1223, 0.5937], ["O", 0.7303, 0.3858, 0.5667], ["Y", 0.5266, 0.5857, 0.4191], ["O", 0.892, 0.8924, 0.6979], ["O", 0.9968, 0.4913, 0.3787], ["O", 0.1984, 0.9337, 0.6885], ["O", 0.934, 0.2852, 0.3097], ["O", 0.1083, 0.0428, 0.242], ["O", 0.349, 0.5226, 0.6013], ["O", 0.6629, 0.1663, 0.3691], ["Y", 0.3593, 0.8709, 0.7263], ["Y", 0.6056, 0.9545, 0.3917], ["Y", 0.3346, 0.1761, 0.5118], ["Y", 0.6861, 0.8516, 0.5021], ["O", 0.6905, 0.3576, 0.7796], ["Y", 0.6476, 0.4613, 0.5075], ["O", 0.5581, 0.7378, 0.6746], ["Y", 0.3278, 0.8072, 0.4891], ["O", 0.8424, 0.0269, 0.7834], ["Y", 0.9858, 0.4961, 0.2953], ["Y", 0.8921, 0.8874, 0.6133], ["Y", 0.9949, 0.8089, 0.2592], ["Y", 0.9826, 0.019, 0.836], ["O", 0.2151, 0.2741, 0.5424], ["O", 0.9574, 0.8045, 0.4168], ["O", 0.8844, 0.6243, 0.3126], ["Y", 0.9323, 0.992, 0.4204], ["Y", 0.5808, 0.2814, 0.4052], ["Y", 0.7124, 0.1546, 0.2844], ["O", 0.4658, 0.0655, 0.2605], ["O", 0.197, 0.9047, 0.3092], ["O", 0.7842, 0.7021, 0.2261], ["Y", 0.9103, 0.5794, 0.589], ["O", 0.1354, 0.7319, 0.4464], ["Y", 0.6975, 0.4998, 0.7098], ["Y", 0.3014, 0.3055, 0.6211], ["O", 0.5709, 0.9048, 0.3118], ["Y", 0.8946, 0.268, 0.3988], ["O", 0.3695, 0.8653, 0.3851], ["Y", 0.8677, 0.2554, 0.6292], ["O", 0.9443, 0.8153, 0.8262], ["O", 0.0219, 0.4994, 0.6355], ["O", 0.4461, 0.6966, 0.2432], ["O", 0.691, 0.8079, 0.4167], ["O", 0.2285, 0.6001, 0.3149], ["O", 0.9077, 0.9312, 0.5186], ["Y", 0.303, 0.1302, 0.727], ["Y", 0.2508, 0.6296, 0.6308], ["Y", 0.044, 0.8471, 0.5011], ["O", 0.6765, 0.6393, 0.7658], ["O", 0.754, 0.0585, 0.6808], ["Y", 0.9839, 0.1147, 0.2994], ["Y", 0.6843, 0.8273, 0.2618], ["Y", 0.6872, 0.1576, 0.7382], ["O", 0.1486, 0.074, 0.4606], ["O", 0.2043, 0.2255, 0.6907], ["Y", 0.3729, 0.4952, 0.2923], ["O", 0.3731, 0.1671, 0.3702], ["O", 0.8001, 0.0432, 0.2473], ["Y", 0.1983, 0.9379, 0.3886], ["Y", 0.5962, 0.926, 0.6308], ["Y", 0.2388, 0.2649, 0.3956], ["O", 0.5073, 0.399, 0.667], ["O", 0.7688, 0.368, 0.2627], ["O", 0.3513, 0.489, 0.3734], ["O", 0.6856, 0.5172, 0.4132], ["O", 0.7912, 0.3545, 0.4498], ["O", 0.5566, 0.9337, 0.7556], ["O", 0.7524, 0.3466, 0.6773], ["Y", 0.9847, 0.1197, 0.7133], ["Y", 0.0281, 0.8442, 0.7443], ["O", 0.683, 0.8257, 0.5852], ["O", 0.4111, 0.3733, 0.4563], ["Y", 0.3562, 0.4817, 0.5176], ["O", 0.3585, 0.6317, 0.4627], ["O", 0.9145, 0.2828, 0.5495], ["H", 0.4172, 0.6819, 0.2082], ["H", 0.1191, 0.6662, 0.2064], ["H", 0.106, 0.0749, 0.2083], ["H", 0.4663, 0.0696, 0.2237], ["H", 0.2561, 0.9388, 0.8205], ["H", 0.1648, 0.2231, 0.9147], ["H", 0.6756, 0.4332, 0.9133], ["H", 0.6588, 0.3446, 0.8145]]}, "structure_after_r2scan": {"lattice_angstrom": [[11.424, 0.0, 0.0], [-5.712, 9.894, 0.0], [0.0, 0.0, 26.271]], "sites_fractional": [["W", 0.0516, 0.6624, 0.06], ["Se", 0.7175, 0.3283, 0.9978], ["Se", 0.7179, 0.3283, 0.125], ["W", 0.2178, 0.996, 0.0607], ["Se", 0.8839, 0.662, 0.9969], ["Se", 0.8872, 0.6622, 0.1244], ["W", 0.0506, 0.1624, 0.061], ["Se", 0.7181, 0.829, 0.9976], ["Se", 0.7181, 0.8296, 0.1252], ["W", 0.2172, 0.4948, 0.0607], ["Se", 0.8854, 0.1621, 0.997], ["Se", 0.8849, 0.1625, 0.1251], ["W", 0.3851, 0.8303, 0.0602], ["Se", 0.0506, 0.4941, 0.9968], ["Se", 0.0503, 0.495, 0.1238], ["W", 0.3853, 0.3294, 0.0618], ["Se", 0.0497, 0.9948, 0.9975], ["Se", 0.05, 0.9948, 0.1239], ["W", 0.5519, 0.6629, 0.0613], ["Se", 0.2188, 0.3288, 0.9981], ["Se", 0.2177, 0.3292, 0.1251], ["W", 0.7191, 0.9966, 0.0611], ["Se", 0.385, 0.6622, 0.9973], ["Se", 0.3826, 0.6626, 0.1231], ["W", 0.5508, 0.1624, 0.0613], ["Se", 0.2185, 0.8303, 0.9966], ["Se", 0.2184, 0.8297, 0.1238], ["W", 0.719, 0.4961, 0.0613], ["Se", 0.3847, 0.1635, 0.9976], ["Se", 0.384, 0.1618, 0.1251], ["W", 0.8835, 0.8272, 0.0613], ["Se", 0.5517, 0.4958, 0.9981], ["Se", 0.553, 0.4966, 0.1253], ["W", 0.884, 0.3275, 0.0608], ["Se", 0.5528, 0.9973, 0.9973], ["Se", 0.5517, 0.9955, 0.1246], ["O", 0.2425, 0.653, 0.7152], ["O", 0.8073, 0.6332, 0.6348], ["O", 0.2588, 0.7195, 0.5636], ["Y", 0.3871, 0.8297, 0.3046], ["O", 0.1375, 0.3339, 0.4276], ["O", 0.5178, 0.3979, 0.5642], ["O", 0.5894, 0.9426, 0.4871], ["O", 0.9767, 0.2924, 0.7191], ["Y", 0.3507, 0.1585, 0.2891], ["Y", 0.2823, 0.9187, 0.606], ["O", 0.9446, 0.6185, 0.7492], ["Y", 0.6054, 0.6093, 0.6163], ["O", 0.2811, 0.9326, 0.786], ["O", 0.3026, 0.959, 0.5198], ["O", 0.4136, 0.8546, 0.6451], ["Y", 0.8231, 0.7178, 0.3615], ["O", 0.0999, 0.6648, 0.2364], ["Y", 0.8235, 0.608, 0.8218], ["O", 0.4986, 0.3664, 0.2643], ["O", 0.0013, 0.1109, 0.6166], ["Y", 0.0304, 0.1625, 0.5318], ["O", 0.5194, 0.1186, 0.7071], ["Y", 0.6001, 0.2615, 0.6243], ["O", 0.7252, 0.4823, 0.8845], ["O", 0.0902, 0.1638, 0.8948], ["O", 0.5711, 0.2297, 0.4852], ["Y", 0.716, 0.5037, 0.2632], ["O", 0.9102, 0.6258, 0.5107], ["Y", 0.7163, 0.8364, 0.7418], ["O", 0.1359, 0.0647, 0.7713], ["O", 0.2494, 0.2814, 0.3068], ["O", 0.0643, 0.8192, 0.5884], ["O", 0.6137, 0.6258, 0.5085], ["O", 0.6339, 0.6205, 0.3183], ["O", 0.8622, 0.0971, 0.4699], ["Y", 0.2441, 0.5621, 0.3973], ["O", 0.1261, 0.063, 0.3637], ["Y", 0.744, 0.1926, 0.5133], ["O", 0.8751, 0.0662, 0.368], ["O", 0.3778, 0.1414, 0.6027], ["Y", 0.9496, 0.5797, 0.4318], ["O", 0.9065, 0.8784, 0.3072], ["Y", 0.0334, 0.4995, 0.7198], ["O", 0.6771, 0.1232, 0.5948], ["O", 0.7635, 0.3874, 0.5682], ["Y", 0.5577, 0.5867, 0.4215], ["O", 0.9216, 0.8926, 0.6993], ["O", 0.0316, 0.4923, 0.3802], ["O", 0.2273, 0.9333, 0.6899], ["O", 0.9668, 0.2849, 0.3112], ["O", 0.1465, 0.0403, 0.2433], ["O", 0.38, 0.5231, 0.6021], ["O", 0.6968, 0.166, 0.3717], ["Y", 0.3883, 0.872, 0.7279], ["Y", 0.6422, 0.9563, 0.3948], ["Y", 0.3682, 0.1776, 0.5135], ["Y", 0.7191, 0.8528, 0.504], ["O", 0.7241, 0.3631, 0.7828], ["Y", 0.6808, 0.4618, 0.5084], ["O", 0.5912, 0.7381, 0.6747], ["Y", 0.3614, 0.8092, 0.4896], ["O", 0.869, 0.0297, 0.7822], ["Y", 0.0142, 0.494, 0.2971], ["Y", 0.9236, 0.8854, 0.615], ["Y", 0.0266, 0.8077, 0.2623], ["Y", 0.005, 0.0229, 0.8351], ["O", 0.2453, 0.2729, 0.5437], ["O", 0.9914, 0.8085, 0.4182], ["O", 0.9154, 0.6255, 0.3166], ["Y", 0.9692, 0.9967, 0.4227], ["Y", 0.6157, 0.2837, 0.4057], ["Y", 0.7451, 0.1524, 0.2875], ["O", 0.4998, 0.0649, 0.2631], ["O", 0.231, 0.9011, 0.3112], ["O", 0.8163, 0.703, 0.2266], ["Y", 0.9436, 0.5812, 0.5896], ["O", 0.1684, 0.7358, 0.4472], ["Y", 0.7297, 0.5046, 0.7101], ["Y", 0.3328, 0.3071, 0.6225], ["O", 0.6079, 0.9071, 0.3139], ["Y", 0.9287, 0.27, 0.4006], ["O", 0.4056, 0.8645, 0.388], ["Y", 0.8953, 0.2582, 0.6308], ["O", 0.9682, 0.8181, 0.8268], ["O", 0.0533, 0.5016, 0.6368], ["O", 0.4898, 0.69, 0.2413], ["O", 0.7243, 0.8089, 0.4186], ["O", 0.2638, 0.6058, 0.3146], ["O", 0.941, 0.9326, 0.5192], ["Y", 0.3323, 0.1301, 0.7278], ["Y", 0.2821, 0.6299, 0.6326], ["Y", 0.0781, 0.8479, 0.5025], ["O", 0.7067, 0.6406, 0.7665], ["O", 0.7846, 0.0622, 0.6815], ["Y", 0.0182, 0.1156, 0.3012], ["Y", 0.7192, 0.8275, 0.2627], ["Y", 0.7178, 0.1574, 0.7399], ["O", 0.1848, 0.0746, 0.461], ["O", 0.2356, 0.2264, 0.6919], ["Y", 0.4076, 0.4956, 0.2928], ["O", 0.4078, 0.1688, 0.3713], ["O", 0.8337, 0.0435, 0.2478], ["Y", 0.2294, 0.9399, 0.3904], ["Y", 0.6267, 0.9275, 0.6324], ["Y", 0.2745, 0.2673, 0.3967], ["O", 0.5398, 0.4033, 0.6674], ["O", 0.7958, 0.3661, 0.2682], ["O", 0.3857, 0.4911, 0.3738], ["O", 0.7181, 0.5196, 0.4153], ["O", 0.8246, 0.3572, 0.4509], ["O", 0.5868, 0.9335, 0.7552], ["O", 0.7827, 0.3492, 0.6789], ["Y", 0.0157, 0.1218, 0.7125], ["Y", 0.0576, 0.8456, 0.7465], ["O", 0.7167, 0.8302, 0.5865], ["O", 0.4433, 0.3753, 0.4577], ["Y", 0.3845, 0.4804, 0.5188], ["O", 0.3909, 0.6318, 0.4634], ["O", 0.9444, 0.2823, 0.5514], ["H", 0.4556, 0.6807, 0.2071], ["H", 0.1375, 0.6577, 0.2047], ["H", 0.1389, 0.0715, 0.21], ["H", 0.5048, 0.0693, 0.2264], ["H", 0.2817, 0.9354, 0.8226], ["H", 0.1339, 0.2539, 0.9078], ["H", 0.6697, 0.4273, 0.9118], ["H", 0.6852, 0.3488, 0.8166]]}, "definitions": "The barrier for holes is the channel's valence edge less the insulator's, and that for electrons is the insulator's conduction edge less the channel's. By our own rule, the glass's valence edge passes over one filled level for every 20 anions, which in oxides usually puts it 0.2 to 0.7 eV under the highest, and with nitrogen can put it further. Its conduction edge passes over up to as many empty levels that are spread over fewer than ten atoms.", "run_times": ["r²SCAN and HSE06 on the channel in our DFT code, 2 runs (3 to 12 atoms): 24 to 45 s each on 16 vCPUs (AMD EPYC, Intel Xeon).", "melt, quench and vibrations of the glass with PET-MAD, 6 runs (100 atoms): 794 to 1,457 s each on 4 vCPUs (AMD EPYC, Intel Xeon).", "r²SCAN relaxation of the glass in our DFT code, 6 runs (100 atoms): 71 to 793 s each on 16 vCPUs (AMD EPYC, Intel Xeon).", "levels of the glass in our DFT code, once with HSE06 and twice with dielectric-dependent PBE0, 6 runs (100 atoms): 268 to 374 s each on 16 vCPUs (AMD EPYC, Intel Xeon).", "melt and quench of the film with PET-MAD, 16 runs (127 atoms): 957 to 2,877 s each on 4 vCPUs (AMD EPYC, Intel Xeon).", "relaxation of the sheet on the film with PET-MAD and D3, 16 runs (163 atoms): 288 to 677 s each on 4 vCPUs (AMD EPYC).", "r²SCAN+rVV10 relaxation of the stack in our DFT code, 16 runs (163 atoms): 70 to 214 s each on 16 vCPUs (AMD EPYC, Intel Xeon)."]}